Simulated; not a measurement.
{"formula": "BaSr2MgSi2O8", "space_group": "P-3m1", "property": "phonon spectrum", "method": {"name": "harmonic phonons by finite displacements in r²SCAN", "program": "The DFT code for the forces and phonopy 4.13 for the interpolation, with our own scripts for the force constants and sums", "known_error": "In our tests of r²SCAN on insulators without moments, the highest optical frequency at Γ, without any longitudinal shift, was typically 1.3% from the measured one (91 crystals) and the entropy at 298 K 1.2% (62), with nine in ten within about 6 and 4%, but one soft polar mode was 30% too low."}, "notes": ["The force constants are from frozen waves at 4 distinct wavevectors, on a superlattice that is at least 10 Å across.", "The LO–TO splitting is from Born charges and ε∞ found by perturbation theory with r²SCAN.", "The optical frequencies at Γ are without the shift of the longitudinal modes.", "The sums over the modes are given whether or not the crystal survives to each temperature, and leave out anharmonicity and thermal expansion.", "An instability between the calculated wavevectors could be missed, as could a weak one to a uniform strain.", "The Debye temperature is that of a Debye spectrum with the same mean frequency, and can lie far from the usual one, which rests on the sound waves.", "The dispersion's lines are in the reciprocal axes of the conventional cell, and run from Γ up to the wave that doubles the primitive cell. A point with * is interpolated, which is least sure for the lowest branches, and can make a real mode imaginary. At ζ = 0 the longitudinal modes have their shift for that direction.", "The remaining notes are on the crystal's structure and ground state.", "The gap in r²SCAN is typically 20 to 30% too narrow, by our tests."], "values": {"has_imaginary_modes": false, "highest_frequency_cm-1": 1078, "optical_frequencies_at_gamma_cm-1": [73, 73, 86, 117, 117, 139, 139, 142, 142, 151, 151, 169, 176, 176, 209, 213, 213, 289, 333, 333, 361, 367, 367, 386, 386, 504, 504, 507, 507, 509, 554, 866, 866, 874, 884, 887, 887, 999, 1013], "highest_longitudinal_frequency_at_gamma_cm-1": 1078, "frequencies_at_zone_boundary_cm-1": {"A": [42, 42, 78, 78, 86, 106, 106, 131, 134, 134, 153, 153, 159, 159, 164, 169, 174, 203, 231, 231, 311, 339, 339, 367, 367, 379, 379, 398, 498, 498, 513, 513, 525, 562, 865, 865, 881, 887, 889, 889, 1013, 1078], "L": [57, 76, 102, 110, 114, 120, 136, 147, 148, 159, 163, 172, 181, 195, 198, 208, 223, 229, 250, 269, 275, 320, 331, 333, 348, 375, 386, 432, 494, 501, 507, 508, 530, 545, 864, 865, 870, 888, 910, 950, 1010, 1012], "M": [64, 74, 90, 95, 112, 118, 120, 126, 134, 143, 153, 157, 159, 192, 223, 229, 238, 239, 253, 254, 279, 314, 330, 333, 340, 380, 396, 406, 487, 518, 519, 519, 534, 552, 862, 866, 870, 887, 902, 980, 992, 994]}, "dispersion_cm-1": {"(ζ, 0, 0)": {"ζ = 0": [0, 0, 0, 73, 85, 86, 117, 117, 139, 142, 142, 151, 151, 168, 169, 176, 209, 213, 213, 223, 289, 333, 353, 361, 367, 386, 386, 412, 504, 507, 507, 509, 528, 554, 866, 866, 874, 884, 887, 964, 999, 1013], "ζ = 1/4*": [51, 60, 79, 80, 103, 113, 118, 123, 138, 142, 144, 157, 166, 174, 198, 208, 210, 225, 227, 234, 270, 333, 339, 356, 364, 384, 389, 399, 492, 509, 517, 522, 530, 551, 863, 866, 877, 888, 889, 972, 996, 1005], "ζ = 1/2": [64, 74, 90, 95, 112, 118, 120, 126, 134, 143, 153, 157, 159, 192, 223, 229, 238, 239, 253, 254, 279, 314, 330, 333, 340, 380, 396, 406, 487, 518, 519, 519, 534, 552, 862, 866, 870, 887, 902, 980, 992, 994]}, "(ζ, ζ, 0)": {"ζ = 0": [0, 0, 0, 73, 85, 86, 117, 117, 139, 142, 142, 151, 151, 168, 169, 176, 209, 213, 213, 223, 289, 333, 353, 361, 367, 386, 386, 412, 504, 507, 507, 509, 528, 554, 866, 866, 874, 884, 887, 964, 999, 1013], "ζ = 1/3*": [71, 71, 75, 117, 117, 117, 123, 123, 123, 140, 167, 167, 204, 219, 219, 234, 241, 241, 243, 243, 244, 294, 337, 337, 362, 377, 377, 413, 497, 512, 512, 519, 545, 545, 865, 865, 883, 883, 898, 978, 991, 991], "ζ = 1/2": [64, 74, 90, 95, 112, 118, 120, 126, 134, 143, 153, 157, 159, 192, 223, 229, 238, 239, 253, 254, 279, 314, 330, 333, 340, 380, 396, 406, 487, 518, 519, 519, 534, 552, 862, 866, 870, 887, 902, 980, 992, 994]}, "(0, 0, ζ)": {"ζ = 0": [0, 0, 0, 73, 73, 86, 117, 117, 139, 139, 142, 144, 151, 151, 169, 176, 176, 213, 213, 264, 289, 333, 333, 367, 367, 386, 386, 422, 504, 504, 507, 507, 545, 554, 866, 866, 877, 884, 887, 887, 1013, 1078], "ζ = 1/4*": [38, 38, 67, 67, 86, 86, 116, 116, 136, 136, 149, 150, 150, 160, 168, 168, 169, 223, 223, 236, 304, 336, 336, 367, 367, 383, 383, 411, 500, 500, 511, 511, 533, 560, 866, 866, 879, 885, 888, 888, 1013, 1078], "ζ = 1/2": [42, 42, 78, 78, 86, 106, 106, 131, 134, 134, 153, 153, 159, 159, 164, 169, 174, 203, 231, 231, 311, 339, 339, 367, 367, 379, 379, 398, 498, 498, 513, 513, 525, 562, 865, 865, 881, 887, 889, 889, 1013, 1078]}}, "density_of_states": {"bin_width_cm-1": 100, "percent_of_modes": [8, 27, 15, 14, 5, 11, 0, 0, 11, 5, 3]}, "mean_frequency_cm-1": 390, "mean_frequency_by_element_cm-1": {"Ba": 97, "Sr": 140, "Mg": 334, "Si": 597, "O": 445}, "debye_temperature_of_the_mean_frequency_K": 749, "widest_gap_cm-1": 300, "branch_groups": [{"branches": 28, "range_cm-1": [0, 432], "kinetic_energy_percent": {"O": 51, "Sr": 21, "Ba": 11, "Mg": 10}}, {"branches": 6, "range_cm-1": [487, 562], "kinetic_energy_percent": {"O": 69, "Si": 27}}, {"branches": 6, "range_cm-1": [862, 980], "kinetic_energy_percent": {"O": 73, "Si": 27}}, {"branches": 2, "range_cm-1": [991, 1078], "kinetic_energy_percent": {"O": 56, "Si": 44}}], "zero_point_energy_meV_per_atom": 72.6, "vibrational_free_energy_meV_per_atom": {"50 K": 72, "100 K": 70, "200 K": 60, "298 K": 42, "600 K": -47, "1000 K": -220}, "vibrational_entropy_J_per_K_mol_atoms": {"50 K": 1.6, "100 K": 5.8, "200 K": 14.1, "298 K": 20.7, "600 K": 35.2, "1000 K": 47.1}, "isochoric_heat_capacity_J_per_K_mol_atoms": {"50 K": 3.6, "100 K": 8.9, "200 K": 15.0, "298 K": 18.3, "600 K": 22.6, "1000 K": 24.0}, "isochoric_specific_heat_at_298_K_J_per_g_K": 0.493, "mean_on_site_force_constant_N_per_m": {"Ba": 98, "Sr": 120, "Mg": 170, "Si": 751, "O": 263}, "rms_displacement_along_one_axis_at_298_K_Å": {"Ba": 0.095, "Sr": 0.078, "Mg": 0.07, "Si": 0.062, "O": 0.097}, "rms_displacement_along_one_axis_at_0_K_Å": {"Ba": 0.039, "Sr": 0.039, "Mg": 0.048, "Si": 0.04, "O": 0.061}, "rms_displacement_by_axis_at_298_K_Å": {"Ba": {"c": 0.066, "perpendicular to c": 0.106}, "Sr": {"c": 0.068, "perpendicular to c": 0.082}, "Mg": {"c": 0.072, "perpendicular to c": 0.069}, "Si": {"c": 0.058, "perpendicular to c": 0.064}, "O": {"c": 0.088, "perpendicular to c": 0.102}}}, "structure": {"cell": {"a": 5.495, "c": 7.02}, "sites": [["Ba", "1a", 0, 0, 0], ["Sr", "2d", "1/3", "2/3", 0.3381], ["Mg", "1b", 0, 0, 0.5], ["Si", "2d", "1/3", "2/3", 0.7706], ["O", "2d", "1/3", "2/3", 0.9988], ["O", "6i", 0.1751, 0.8249, 0.6771]], "relaxed_in": "r²SCAN", "starting_structure": "a calculated one from the Materials Project"}, "ground_state": {"method": "r²SCAN", "program": "dft", "energy_above_hull_meV_per_atom": 0, "magnetic_order": "none"}, "notes_on_the_results": {"notes": ["The zone's boundary is listed only where a wave doubles the cell. The softest mode there has 72% of its kinetic energy on Ba and 23% on O, and moves the atoms mostly perpendicular to c. Ba moves furthest."]}, "run_times": {"this_property": ["r²SCAN single point, 15 runs (14 atoms, 72 k-points): 8 to 18 s each on 4 vCPUs (AMD EPYC), summing to 4.0 min.", "r²SCAN single point, 34 runs (28 atoms, 36 k-points): 10 to 16 s each on 16 vCPUs (AMD EPYC), summing to 7.2 min.", "r²SCAN DFPT permittivity and Born charges with their ground state (14 atoms, 72 k-points, further k-points of its own for the field's response): 10 s on 16 vCPUs (AMD EPYC).", "phonopy, phonon spectrum and thermal properties from given force constants (14 atoms): 5 s on 4 vCPUs (AMD EPYC).", "phonopy, phonon density of states from given force constants (14 atoms): 3 s on 4 vCPUs (AMD EPYC).", "phonopy, phonon dispersion from given force constants (14 atoms): 2 s on 4 vCPUs (AMD EPYC).", "Together these used 2.2 vCPU-hours."]}}